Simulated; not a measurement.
{"formula": "Sr3Mg2In4", "space_group": "C2/m", "property": "optical response and colour of a metal", "method": {"name": "r²SCAN", "program": "dft", "known_error": "In our tests on 21 metals, its reflectance near 633 nm missed the measured one by 4 percentage points in the median, but by 19 to 28 in copper, TiN and AuAl₂, and in an earlier test by 38 in VN."}, "notes": ["The spectrum is that of independent particles, without local fields or spin–orbit coupling. The free electrons' damping isn't calculated, but taken as 0.1 eV. The transitions between bands are smeared by 0.1 eV, and their lifetimes, which would smooth peaks and dips, are left out.", "A reflectance is a flat surface's at normal incidence, and the colour is that of its mirror reflection in daylight. They and ε are means over polarisations. The film is free-standing and has that mean ε, and the sunlight is AM1.5G. The sphere is far smaller than the wavelength, and a value for a range is a mean over photon energy. The dip is the lowest clear local minimum from 390 to 750 nm, and its place is only rough.", "The lowest plasmon is taken as the first energy at which ε₁ rises through zero with an ε₂ under 2, or under 5 if that zero is sharp. The strongest peak of energy loss can lie far higher. Over 8 eV ε₁ often grazes zero, so the plasmon can be many eV wide, and another zero could have counted. Its energy hasn't been tested against measurement."], "caution": "The crystal's structure or ground state is in some doubt; see the notes after the results.", "structure": {"cell": {"a": 12.24, "b": 5.007, "c": 9.699, "beta": 109.91}, "sites": [["Sr", "2a", 0, 0, 0], ["Sr", "4i", 0.3626, 0, 0.314], ["Mg", "4i", 0.3333, 0, 0.6635], ["In", "4i", 0.0792, 0, 0.4093], ["In", "4i", 0.2712, 0, 0.9313]], "relaxed_in": "r²SCAN", "starting_structure": "a calculated one from the Alexandria database"}, "values": {"unscreened_plasma_energy_of_free_electrons_eV": 3.07, "least_unscreened_plasma_energy_over_polarisations_eV": 2.69, "polarisation_of_plasmon_and_onset": "in the direction in which the crystal conducts best", "lowest_plasmon_eV": 10.46, "interband_onset_eV": null, "reflectance_percent": {"450 nm": 53, "550 nm": 55, "633 nm": 57, "650 nm": 57}, "permittivity_at_633_nm": {"ε1": -4.2, "ε2": 19}, "dip_in_reflectance": {"wavelength_nm": 420, "reflectance_percent": 50}, "interband_ε2": {"0.5 eV": 44, "0.75 eV": 32, "1 eV": 32, "1.25 eV": 27, "1.5 eV": 21, "2 eV": 18, "3 eV": 10, "5 eV": 3.7}, "plasmonic_quality_−ε1/ε2_at_633_nm": 0.22, "colour_CIELAB": {"L*": 79, "a*": 1, "b*": 2, "C*": 2}, "sunlight_absorbed_by_an_opaque_piece_percent": 42, "daylight_through_a_10_nm_film_percent": 28, "width_of_hyperbolic_range_eV": 0.0, "absorption_of_a_small_sphere_in_water_um2_per_um3": {"400 to 700 nm": 21, "700 to 1350 nm": 6.1}, "mean_interband_ε2_from_800_to_2500_nm": 30}, "ground_state": {"method": "r²SCAN", "program": "dft", "energy_above_hull_meV_per_atom": 31, "magnetic_order": "none"}, "notes_on_the_results": {"notes": ["The free electrons' plasma energy is 3.07 eV (3.3 nearly perpendicular to the bc plane, 3.2 along b and 2.7 at 4° from c). The plasmon is given for light polarised in the direction in which the crystal conducts best. That polarisation's ε₁ first rises through zero at 0.74 eV, but with an ε₂ of 36 that is too damped to count as a plasmon. The lowest zero that is sharp, or has little loss, is the plasmon at 10.46 eV.", "For light polarised in the direction in which the crystal conducts best, the ε₂ of the transitions between bands is already over 1 at 0.3 eV, the lowest energy that is looked at, so no onset is given. A clear window, in which it stays under 1 just above the plasmon, is looked for only where the plasmon lies under 5 eV.", "At 633 nm, depending on the polarisation, the reflectance runs from 55 to 61%, a contrast of 6 points.", "The absorption of a small sphere of it in water has no strong, clear peak between 0.5 and 5 eV, but rises to 138 μm² per μm³ by 5 eV. The sphere's plasmon needs ε₁ near −3.5 and a small ε₂.", "From 0.60 eV to 1.85 eV, ε₁ is negative for one polarisation and positive for another. But to count as hyperbolic it has to be larger in size than ε₂ in both, and no such range is 0.05 eV wide. Within that stretch it comes nearest at 1.24 eV, where ε is −13 + 25i at 39° from a and 10 + 25i at 19° from c.", "The remaining notes are on the crystal's structure and ground state.", "The crystal's relaxation moved far from the starting structure."]}, "run_times": {"this_property": ["r²SCAN single point with independent-particle optics (9 atoms, 240 k-points, 143 bands, k·p interpolation between the k-points): 48 s on 16 vCPUs (AMD EPYC)."]}}